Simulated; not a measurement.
{"formula": "PtTlH4", "space_group": "C2/c", "property": "optical response and colour of a metal", "method": {"name": "r²SCAN", "program": "dft", "known_error": "In our tests on 21 metals, its reflectance near 633 nm missed the measured one by 4 percentage points in the median, but by 19 to 28 in copper, TiN and AuAl₂, and in an earlier test by 38 in VN."}, "notes": ["The spectrum is that of independent particles, without local fields or spin–orbit coupling. The free electrons' damping isn't calculated, but taken as 0.1 eV. The transitions between bands are smeared by 0.1 eV, and their lifetimes, which would smooth peaks and dips, are left out.", "A reflectance is a flat surface's at normal incidence, and the colour is that of its mirror reflection in daylight. They and ε are means over polarisations. The film is free-standing and has that mean ε, and the sunlight is AM1.5G. The sphere is far smaller than the wavelength, and a value for a range is a mean over photon energy. The dip is the lowest clear local minimum from 390 to 750 nm, and its place is only rough.", "Local fields would change ε most for light polarised perpendicular to its layers.", "The lowest plasmon is taken as the first energy at which ε₁ rises through zero with an ε₂ under 2, or under 5 if that zero is sharp."], "caution": "The crystal's structure or ground state is in some doubt; see the notes after the results.", "values": {"unscreened_plasma_energy_of_free_electrons_eV": 1.81, "least_unscreened_plasma_energy_over_polarisations_eV": 0.74, "polarisation_of_plasmon_and_onset": "in the direction in which the crystal conducts best", "lowest_plasmon_eV": null, "interband_onset_eV": null, "reflectance_percent": {"450 nm": 24, "550 nm": 22, "633 nm": 23, "650 nm": 23}, "permittivity_at_633_nm": {"ε1": 5.7, "ε2": 2.5}, "dip_in_reflectance": {"wavelength_nm": 560, "reflectance_percent": 21}, "interband_ε2": {"0.5 eV": 27, "0.75 eV": 4.6, "1 eV": 1.7, "1.25 eV": 1.1, "1.5 eV": 1.7, "2 eV": 2.4, "3 eV": 4.5, "5 eV": 5.6}, "colour_CIELAB": {"L*": 54, "a*": 2, "b*": -3, "C*": 3}, "sunlight_absorbed_by_an_opaque_piece_percent": 70, "daylight_through_a_10_nm_film_percent": 71, "width_of_hyperbolic_range_eV": 0.98, "absorption_of_a_small_sphere_in_water_um2_per_um3": {"400 to 700 nm": 9.8, "700 to 1350 nm": 10}, "mean_interband_ε2_from_800_to_2500_nm": 4.4}, "structure": {"cell": {"a": 5.739, "b": 11.192, "c": 5.415, "beta": 103.51}, "sites": [["Pt", "4e", 0, 0.0265, 0.25], ["Tl", "4e", 0, 0.353, 0.25], ["H", "8f", 0.0112, 0.102, 0.988], ["H", "8f", 0.2057, 0.4629, 0.675]], "relaxed_in": "r²SCAN", "starting_structure": "a calculated one from the Alexandria database"}, "ground_state": {"method": "r²SCAN", "program": "dft", "energy_above_hull_meV_per_atom": 75, "magnetic_order": "none"}, "notes_on_the_results": {"notes": ["The free electrons' plasma energy is 1.81 eV (2.9 along c, 0.9 perpendicular to the bc plane and 0.7 along b). The plasmon is given for light polarised in the direction in which the crystal conducts best. That polarisation's ε₁ first rises through zero at 1.69 eV, but with an ε₂ of 2.4 that is too damped to count as a plasmon. With such a loss a zero counts only if its width is under a fifth of its energy, and this one's width is 0.51 eV. That polarisation has no plasmon up to 24 eV.", "Up to 8 eV, the mean ε₂ of the transitions between bands has a local peak of 7.5 at 3.5 eV. For light polarised in the direction in which the crystal conducts best, the ε₂ of the transitions between bands is already over 1 at 0.3 eV, the lowest energy that is looked at, so no onset is given.", "At 633 nm, depending on the polarisation, the reflectance runs from 22 to 25%, a contrast of 3 points.", "Between 0.5 and 5 eV, a small sphere of it in water absorbs with its most prominent peak at 1.42 eV, where its cross-section for each volume is 28 μm² per μm³ and ε is −3.4 + 1.9i for the polarisation that absorbs most. By 5 eV that cross-section has risen further, to 44. The sphere's plasmon needs ε₁ near −3.5 and a small ε₂.", "From 0.52 eV to 1.50 eV the crystal is hyperbolic: ε₁ is negative for one polarisation and positive for another, and in both larger in size than ε₂. The loss matters least at 1.08 eV, where ε is −13 + 3.3i along c and 7.2 + 0.40i perpendicular to the bc plane. Its lower end is set by the negative ε₁, and just beyond it ε is −73 + 76i along c. Its upper end is set by the negative ε₁, and just beyond it ε is −2.0 + 2.0i at 3° from c.", "The remaining notes are on the crystal's structure and ground state.", "The crystal's relaxation moved far from the starting structure."]}, "run_times": {"this_property": ["r²SCAN single point with independent-particle optics (12 atoms, 360 k-points, 90-point k-mesh for the optics, 99 bands, k·p interpolation between the k-points): 37 s on 16 vCPUs (AMD EPYC)."]}}